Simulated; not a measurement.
{"formula": "LaSc4S6", "space_group": "Cmcm", "property": "band gap", "method": {"name": "HSE06, without phonons or spin–orbit coupling", "program": "dft", "known_error": "In our tests HSE06 closed several narrow gaps, of up to 0.3 eV, and an optical one of 0.75 eV. A zero can also be false where the real crystal has a lower symmetry."}, "notes": ["The calculation keeps the crystal's symmetry, so it could miss a gap that needs orbitals or charges to order, or atoms to pair."], "structure": {"cell": {"a": 3.759, "b": 12.199, "c": 19.07}, "sites": [["La", "4c", 0, 0.1561, 0.25], ["Sc", "8f", 0, 0.0947, 0.6232], ["Sc", "8f", 0, 0.3589, 0.5393], ["S", "4a", 0, 0, 0], ["S", "4c", 0, 0.8313, 0.25], ["S", "8f", 0, 0.2683, 0.0863], ["S", "8f", 0, 0.4586, 0.6586]], "relaxed_in": "r²SCAN", "starting_structure": "a calculated one from the Alexandria database"}, "values": {"band_gap_eV": 0.0}, "ground_state": {"method": "r²SCAN", "program": "dft", "energy_above_hull_meV_per_atom": 15, "band_gap_eV": 0.0, "magnetic_order": "none"}, "run_times": {"this_property": ["HSE06 single point with band energies (22 atoms, 54 k-points, bands at 11 k-points): 43 s on 32 vCPUs (AMD EPYC)."]}}